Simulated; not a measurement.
{"formula": "BaNd2S4", "space_group": "Pnma", "property": "refractive index and optical absorption", "method": {"name": "r²SCAN+rVV10 by independent particles, moved to HSE06's gap, without excitons, local fields, phonons or spin–orbit coupling", "program": "our DFT code"}, "notes": ["The 4f electrons of Nd are held in the core, so every transition from or to them is missing, and the real crystal can absorb light below these onsets.", "The onsets share the error of HSE06's gap. In our tests on six semiconductors with 4f electrons in the core, HSE06's gap was narrower than the measured one, mostly an edge of absorption, by 0.35 eV on average and by up to 0.6.", "The remaining notes are on the crystal's structure and ground state.", "Nd is calculated as trivalent, with its 4f electrons held in the core, so their moment and levels are left out. Its PAW file is pslibrary's, regenerated with an added f projector that was set by agreement with VASP.", "The gap in r²SCAN+rVV10 is typically 20 to 30% too narrow, by our tests."], "caution": "The crystal's structure or ground state is in some doubt; see the notes after the results.", "structure": {"cell": {"a": 11.938, "b": 4.215, "c": 14.871}, "sites": [["Ba", "4c", 0.2596, 0.25, 0.1575], ["Nd", "4c", 0.0646, 0.25, 0.8911], ["Nd", "4c", 0.0999, 0.25, 0.3997], ["S", "4c", 0.0633, 0.25, 0.5849], ["S", "4c", 0.2776, 0.25, 0.817], ["S", "4c", 0.3544, 0.25, 0.5112], ["S", "4c", 0.4994, 0.25, 0.281]], "relaxed_in": "r²SCAN+rVV10", "starting_structure": "a calculated one from the Materials Project"}, "values": {"refractive_index_at_long_wavelengths": 2.4, "electronic_permittivity": 5.77, "refractive_index_at_589_nm": 2.54, "refractive_index_at_589_nm_by_polarisation": {"along a": 2.53, "along b": 2.55, "along c": 2.54}, "birefringence_at_long_wavelengths": 0.023, "birefringence_at_589_nm": 0.024, "abbe_number": null, "onset_of_direct_absorption_at_1_per_μm_eV": 3.1, "onset_above_band_gap_eV": 0.64, "onset_of_direct_absorption_at_10_per_μm_eV": 3.67, "direct_absorption_at_589_nm_per_μm": 0, "efficiency_of_an_ideal_solar_cell_0.5_μm_thick_by_direct_absorption_percent": 3.9}, "ground_state": {"method": "r²SCAN+rVV10", "program": "our DFT code", "energy_above_hull_meV_per_atom": 0, "magnetic_order_without_4f_moments": "none"}, "notes_on_the_results": {"notes": ["Every transition is moved up by 0.54 eV, which makes the least direct gap 2.46 eV, as in HSE06. That is also its band gap.", "The transition across r²SCAN+rVV10's least direct gap, at Γ, is forbidden or nearly so: its Kane energy 2|p|²/m is under 0.01 eV. The first transition at that point whose mean Kane energy is 1 eV or more lies 1.14 eV higher.", "Direct absorption that is under 1 per μm, but can still matter in a thick piece, begins at the least direct gap of 2.46 eV.", "Some polarisation reaches 1 per μm at 3.02 eV, and at 3.24 eV all of them do, a spread of 0.22 eV. By axis, it is first reached at 3.03 eV along a, 3.24 eV along b and 3.02 eV along c.", "Up to 9 eV, the mean ε₂, smoothed, has a peak of 9.5 at 6.7 eV.", "The mean index rises by 0.1243 from 656 to 486 nm, for an Abbe number of 12.4, which doesn't count, since the crystal absorbs at or near those wavelengths.", "Sunlight (AM1.5G) offers 6.7 mA/cm² above the band gap of 2.46 eV, of which a film 500 nm thick on a mirror, with no reflection at its front, absorbs 2.0. With only the radiative loss of a perfect absorber with that gap, a film's efficiency would be 3.9%.", "The remaining notes are on the crystal's structure and ground state.", "Learned potentials relaxed some other structures of this formula and put them higher, and DFT didn't calculate them, so one may still be lower."], "on_the_method": {"known_error": "We have no test with 4f electrons held in the core, and in our tests on 54 other crystals with direct gaps over 1.2 eV, it missed the refractive index measured below the gap by 3% on average."}}, "run_times": {"this_property": ["Our DFT code, HSE06 single point with band energies (28 atoms, 12 k-points, bands at 2 k-points): 5.1 min on 32 vCPUs (AMD EPYC).", "Our DFT code, r²SCAN+rVV10 single point with independent-particle optics, 2 runs (28 atoms, 24 k-points): 35 s (1 k-point for the optics, 110 empty bands) and 12 min (194 empty bands) on 16 vCPUs (AMD EPYC).", "Together these used 6.0 vCPU-hours."]}}